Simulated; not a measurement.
{"material": "amorphous Si₁O₁.₄₅N₀.₃₆ on SiGe", "family": "amorphous insulators on silicon, germanium and other cubic channels", "design": {"channel": "SiGe", "host": "Si", "guest": "Si", "share": 0.3, "nitrogen": 0.2}, "what": "one periodic stack of amorphous Si₁O₁.₄₅N₀.₃₆ and SiGe(001), with two interfaces", "formula": "Ge44N20O84Si93", "method": "A stack is periodic, with two abrupt interfaces on SiGe(001), and has no native oxide, interlayer, hydrogen or fixed charge. The insulator has just enough extra anions to take the electrons of the faces' cut bonds. The channel is an unstrained, ordered cell of eight atoms, and not a random alloy. The insulator was melted and quenched between the faces by the learned potential PET-MAD, with every mass set to 25 u, under restraints that keep the channel whole, its back bonds free of anions, the anions apart and the film unpolarised. Then r²SCAN relaxed it for up to about eight steps at one k-point, with the channel's inner planes held, and lined up the two sides by the potentials at their atoms. The insulator's edges are medians over 6 cells of the glass alone, which PET-MAD quenched and r²SCAN relaxed. They are from PBE0 with 1/ε∞ of exact exchange, in one snapshot of PET-MAD's zero-point and 300 K vibrations. The channel's edges are HSE06's at r²SCAN's lattice, with the valence edge raised as spin–orbit coupling raises r²SCAN's. The code is our DFT code, but for the channel's lattice and spin–orbit shift and the glass's ε∞, which are VASP's.", "check_against_measurements": {"summary": "This method failed its check, against internal photoemission from one group on 12 channels and photoemission from seven groups on silicon. Between channels, a change in the insulator's conduction edge over the channel's valence edge was 0.68 eV off (root mean square), where 0.5 was allowed and predicting no change gives 0.70. A change of insulator was 0.69 eV off for electrons, against 0.64, and 0.87 for holes, against 0.92. Without silica, both were about twice as far off as predicting no change. Against internal photoemission, the conduction edges of insulators other than silica lay 0.5 eV too low on silicon, on average, and 0.5 eV too high on germanium. Barriers for holes were 0.7 eV too high on average, and Al₂O₃'s and HfO₂'s on silicon 0.9 to 2.3 eV too high. Nine of the alloy channels weren't compared, SiGe among them. The channel's gap, which the barrier for electrons subtracts, is unchecked, as are the density, the permittivity and the bonds.", "properties": {}}, "caveats": ["The potential feels no long-range field, and it sets where the ions near the interface end up, and so the interface's dipole. Melting eight pairs again in r²SCAN moved their mean barriers by up to 0.7 eV, and the standard errors leave that out.", "A stack has a gap if r²SCAN gives it over 0.3 eV at its one k-point. The others are averaged in, and the mean is unsound if they are the majority.", "By our own rule, a cell is partly crystallised if its cations' strongest Bragg peak is over half a perfect crystal's. Glassy ones have 0.15 to 0.4 of it, and some lie between.", "The hybrid's gaps of these glasses can miss those of real films by about 2 eV either way. Silica's is 9.9 eV against a measured 8.9 (Afanas'ev and Stesmans, 2000)."], "this_stack": {"electron_barrier_ev": 2.692, "hole_barrier_ev": 3.826, "r2scan_gap_at_one_k_point_ev": 0.835}, "mean_of_all_stacks": {"electron_barrier_ev": null, "hole_barrier_ev": null, "percent_with_a_gap": 40.0}, "partly_crystallised": false, "strongest_bragg_peak_of_the_cations": 0.157, "mean_atom_of_the_channel_faces": {"bonds_to_insulator_anions": 2.0, "bonds_to_insulator_cations": 0.062, "bonds_along_the_face": 0.0, "share_with_under_four_bonds": 0.125}, "largest_force_left_ev_angstrom": 1.24, "quench_ps": 13.8, "structure_from_learned_potential": {"lattice_angstrom": [[11.106, 0.0, 0.0], [0.0, 11.106, 0.0], [0.0, 0.0, 32.339]], "sites_fractional": [["Si", 0.0085, 0.9925, 0.4474], ["Ge", 0.2939, 0.2955, 0.4315], ["Si", 0.0002, 0.4973, 0.4238], ["Ge", 0.1997, 0.702, 0.4298], ["Si", 0.4959, 0.9957, 0.4279], ["Ge", 0.797, 0.2907, 0.4327], ["Si", 0.503, 0.4819, 0.4321], ["Ge", 0.6789, 0.6755, 0.4347], ["Si", 0.1326, 0.3778, 0.3847], ["Ge", 0.3835, 0.1329, 0.3867], ["Si", 0.1009, 0.8673, 0.39], ["Ge", 0.3756, 0.6147, 0.3903], ["Si", 0.6304, 0.3738, 0.3864], ["Ge", 0.8955, 0.1216, 0.3917], ["Si", 0.6205, 0.8615, 0.3905], ["Ge", 0.8629, 0.6248, 0.3882], ["Si", 0.0076, 0.2477, 0.3444], ["Ge", 0.2411, 0.9983, 0.3477], ["Si", 0.9925, 0.7468, 0.3441], ["Ge", 0.2501, 0.5027, 0.3421], ["Si", 0.5073, 0.2516, 0.3433], ["Ge", 0.75, 0.9991, 0.348], ["Si", 0.4984, 0.7467, 0.3455], ["Ge", 0.7455, 0.501, 0.3424], ["Si", 0.1223, 0.125, 0.3005], ["Ge", 0.3778, 0.375, 0.3005], ["Si", 0.1223, 0.625, 0.3005], ["Ge", 0.3778, 0.875, 0.3005], ["Si", 0.6223, 0.125, 0.3005], ["Ge", 0.8778, 0.375, 0.3005], ["Si", 0.6223, 0.625, 0.3005], ["Ge", 0.8778, 0.875, 0.3005], ["Si", 0.0027, 0.0, 0.2576], ["Ge", 0.2472, 0.25, 0.2576], ["Si", 0.0027, 0.5, 0.2576], ["Ge", 0.2472, 0.75, 0.2576], ["Si", 0.5027, 0.0, 0.2576], ["Ge", 0.7472, 0.25, 0.2576], ["Si", 0.5027, 0.5, 0.2576], ["Ge", 0.7472, 0.75, 0.2576], ["Si", 0.1223, 0.375, 0.2146], ["Ge", 0.3778, 0.125, 0.2146], ["Si", 0.1223, 0.875, 0.2146], ["Ge", 0.3778, 0.625, 0.2146], ["Si", 0.6223, 0.375, 0.2146], ["Ge", 0.8778, 0.125, 0.2146], ["Si", 0.6223, 0.875, 0.2146], ["Ge", 0.8778, 0.625, 0.2146], ["Si", 0.0027, 0.25, 0.1717], ["Ge", 0.2472, 0.0, 0.1717], ["Si", 0.0027, 0.75, 0.1717], ["Ge", 0.2472, 0.5, 0.1717], ["Si", 0.5027, 0.25, 0.1717], ["Ge", 0.7472, 0.0, 0.1717], ["Si", 0.5027, 0.75, 0.1717], ["Ge", 0.7472, 0.5, 0.1717], ["Si", 0.1223, 0.125, 0.1288], ["Ge", 0.3778, 0.375, 0.1288], ["Si", 0.1223, 0.625, 0.1288], ["Ge", 0.3778, 0.875, 0.1288], ["Si", 0.6223, 0.125, 0.1288], ["Ge", 0.8778, 0.375, 0.1288], ["Si", 0.6223, 0.625, 0.1288], ["Ge", 0.8778, 0.875, 0.1288], ["Si", 0.0148, 0.991, 0.0873], ["Ge", 0.2393, 0.254, 0.0847], ["Si", 0.0023, 0.5032, 0.086], ["Ge", 0.2508, 0.743, 0.0842], ["Si", 0.5038, 0.0033, 0.0863], ["Ge", 0.7473, 0.2503, 0.086], ["Si", 0.5038, 0.5076, 0.0853], ["Ge", 0.7464, 0.7487, 0.0866], ["Si", 0.1098, 0.3814, 0.0402], ["Ge", 0.3873, 0.1391, 0.0456], ["Si", 0.1219, 0.8604, 0.0405], ["Ge", 0.3941, 0.6389, 0.0384], ["Si", 0.6307, 0.3885, 0.0439], ["Ge", 0.8926, 0.1237, 0.0503], ["Si", 0.6237, 0.8761, 0.0446], ["Ge", 0.8832, 0.6308, 0.0442], ["Si", 0.9741, 0.2537, 0.0002], ["Ge", 0.2741, 0.9852, 0.0094], ["Si", 0.9761, 0.759, 0.9953], ["Ge", 0.2786, 0.4804, 0.0037], ["Si", 0.4953, 0.285, 0.0035], ["Ge", 0.7856, 0.9761, 0.0111], ["Si", 0.5382, 0.7577, 0.9921], ["Ge", 0.7413, 0.5319, 0.9968], ["O", 0.6801, 0.7502, 0.6392], ["O", 0.3379, 0.6851, 0.8348], ["O", 0.6833, 0.9608, 0.8003], ["N", 0.4089, 0.3883, 0.4625], ["Si", 0.4593, 0.905, 0.5477], ["Si", 0.1994, 0.2236, 0.857], ["Si", 0.7003, 0.3103, 0.6218], ["Si", 0.4195, 0.1396, 0.7697], ["O", 0.9956, 0.4605, 0.6473], ["O", 0.2305, 0.5507, 0.9565], ["O", 0.4591, 0.1018, 0.6667], ["O", 0.7159, 0.1923, 0.7899], ["O", 0.0078, 0.2321, 0.6672], ["N", 0.2481, 0.0251, 0.9534], ["O", 0.831, 0.3202, 0.7342], ["Si", 0.7274, 0.3907, 0.7085], ["O", 0.0891, 0.1947, 0.9765], ["Si", 0.038, 0.3259, 0.8033], ["O", 0.8937, 0.9291, 0.4729], ["O", 0.4961, 0.1201, 0.8138], ["O", 0.9063, 0.8546, 0.7434], ["Si", 0.5519, 0.1786, 0.9179], ["O", 0.3026, 0.4765, 0.7692], ["O", 0.6139, 0.2064, 0.6029], ["Si", 0.629, 0.1694, 0.4944], ["O", 0.6758, 0.305, 0.6726], ["O", 0.0362, 0.0713, 0.9124], ["O", 0.5209, 0.8054, 0.7753], ["Si", 0.6155, 0.4631, 0.7938], ["N", 0.1518, 0.8671, 0.578], ["O", 0.4928, 0.7148, 0.694], ["O", 0.5636, 0.8386, 0.5215], ["O", 0.7175, 0.7272, 0.7205], ["O", 0.7584, 0.0531, 0.9647], ["Si", 0.127, 0.1335, 0.4928], ["O", 0.3754, 0.851, 0.905], ["O", 0.5153, 0.0173, 0.573], ["Si", 0.9756, 0.9827, 0.7336], ["Si", 0.4265, 0.7885, 0.7371], ["O", 0.512, 0.6489, 0.8858], ["N", 0.9044, 0.6351, 0.8652], ["O", 0.2526, 0.8812, 0.8079], ["N", 0.3128, 0.2802, 0.827], ["O", 0.483, 0.051, 0.9221], ["Si", 0.4396, 0.3363, 0.8496], ["Si", 0.0375, 0.5859, 0.777], ["Si", 0.6755, 0.7479, 0.5298], ["N", 0.9783, 0.1324, 0.4805], ["O", 0.5687, 0.7994, 0.9435], ["Si", 0.1892, 0.0072, 0.7961], ["N", 0.0489, 0.988, 0.6912], ["Si", 0.5061, 0.0087, 0.7004], ["O", 0.0935, 0.5881, 0.4481], ["Si", 0.3868, 0.6363, 0.6547], ["O", 0.779, 0.8069, 0.5624], ["O", 0.7832, 0.5374, 0.9411], ["N", 0.6885, 0.2904, 0.472], ["Si", 0.6326, 0.7784, 0.6835], ["O", 0.3814, 0.9127, 0.4417], ["O", 0.9372, 0.2272, 0.7982], ["O", 0.5529, 0.3528, 0.8184], ["Si", 0.9045, 0.5806, 0.9185], ["Si", 0.2477, 0.7395, 0.801], ["Si", 0.0644, 0.9949, 0.8713], ["O", 0.1145, 0.5667, 0.7354], ["Si", 0.2792, 0.905, 0.4784], ["O", 0.146, 0.659, 0.8884], ["N", 0.5096, 0.2211, 0.5259], ["O", 0.6223, 0.6368, 0.9952], ["O", 0.6332, 0.4393, 0.7448], ["N", 0.3043, 0.7092, 0.7522], ["Si", 0.5552, 0.5241, 0.5805], ["O", 0.7425, 0.0892, 0.516], ["O", 0.0165, 0.4816, 0.9189], ["Si", 0.1149, 0.589, 0.931], ["Si", 0.7394, 0.1921, 0.9532], ["O", 0.6167, 0.9212, 0.6876], ["O", 0.0657, 0.0758, 0.6141], ["O", 0.2217, 0.2232, 0.9066], ["O", 0.7231, 0.7353, 0.8155], ["O", 0.9473, 0.0006, 0.5503], ["N", 0.0198, 0.8623, 0.8645], ["Si", 0.1507, 0.1312, 0.9373], ["O", 0.7855, 0.5049, 0.685], ["O", 0.3522, 0.9545, 0.5181], ["O", 0.4041, 0.899, 0.9851], ["O", 0.6515, 0.4374, 0.6057], ["N", 0.4797, 0.4742, 0.5417], ["O", 0.7437, 0.4981, 0.8164], ["O", 0.9371, 0.6677, 0.6919], ["Si", 0.2745, 0.8426, 0.6053], ["Si", 0.9906, 0.3222, 0.6284], ["Si", 0.4249, 0.3584, 0.5177], ["O", 0.2902, 0.0761, 0.7699], ["Si", 0.2839, 0.3341, 0.7777], ["O", 0.384, 0.3674, 0.9857], ["O", 0.8926, 0.6405, 0.7728], ["O", 0.311, 0.9582, 0.6335], ["Si", 0.2622, 0.572, 0.7335], ["O", 0.5265, 0.5752, 0.8055], ["O", 0.394, 0.468, 0.8638], ["O", 0.3885, 0.2717, 0.7508], ["O", 0.9097, 0.4059, 0.4479], ["O", 0.5652, 0.8563, 0.8579], ["Si", 0.0743, 0.9903, 0.5746], ["N", 0.1621, 0.0778, 0.843], ["O", 0.205, 0.2372, 0.472], ["O", 0.8807, 0.8664, 0.9877], ["N", 0.647, 0.6394, 0.5664], ["N", 0.5408, 0.0861, 0.7428], ["Si", 0.8613, 0.7284, 0.7286], ["O", 0.2875, 0.3318, 0.5379], ["O", 0.7297, 0.71, 0.4858], ["O", 0.1094, 0.3088, 0.5967], ["N", 0.1056, 0.6833, 0.809], ["O", 0.8613, 0.628, 0.6162], ["O", 0.0612, 0.994, 0.7752], ["Si", 0.6203, 0.0856, 0.7877], ["O", 0.3977, 0.8104, 0.579], ["Si", 0.879, 0.0411, 0.5079], ["O", 0.2862, 0.7293, 0.6402], ["O", 0.864, 0.079, 0.7401], ["O", 0.3234, 0.5487, 0.6892], ["O", 0.473, 0.5732, 0.623], ["Si", 0.838, 0.2024, 0.7631], ["O", 0.3989, 0.9147, 0.7155], ["Si", 0.0832, 0.1042, 0.6634], ["O", 0.1442, 0.3014, 0.7694], ["O", 0.0868, 0.3133, 0.8498], ["Si", 0.442, 0.5932, 0.8464], ["Si", 0.5083, 0.7893, 0.8979], ["Si", 0.0429, 0.7181, 0.8578], ["O", 0.2241, 0.1516, 0.6688], ["O", 0.9953, 0.4626, 0.7979], ["O", 0.5677, 0.0655, 0.4638], ["Si", 0.3797, 0.9598, 0.9383], ["N", 0.9973, 0.6768, 0.9513], ["N", 0.3512, 0.1858, 0.5974], ["Si", 0.8974, 0.5615, 0.6587], ["Si", 0.6192, 0.8357, 0.8119], ["Si", 0.4976, 0.1632, 0.5748], ["O", 0.4719, 0.2654, 0.8906], ["O", 0.8533, 0.2748, 0.9696], ["Si", 0.75, 0.7043, 0.5976], ["N", 0.5903, 0.2326, 0.9664], ["O", 0.6958, 0.1809, 0.904], ["O", 0.1555, 0.1309, 0.5442], ["N", 0.1551, 0.9945, 0.4711], ["Si", 0.3322, 0.0992, 0.6411], ["Si", 0.2254, 0.2463, 0.5716], ["O", 0.8482, 0.3031, 0.6128], ["O", 0.2403, 0.7643, 0.4787], ["Si", 0.8123, 0.6246, 0.8225]]}, "structure_after_r2scan": {"lattice_angstrom": [[11.106, 0.0, 0.0], [0.0, 11.106, 0.0], [0.0, 0.0, 32.339]], "sites_fractional": [["Si", 0.0077, 0.9803, 0.4361], ["Ge", 0.2832, 0.2981, 0.4282], ["Si", 0.0072, 0.4973, 0.424], ["Ge", 0.2024, 0.7039, 0.428], ["Si", 0.4832, 0.9953, 0.4232], ["Ge", 0.8593, 0.2615, 0.4462], ["Si", 0.4952, 0.4875, 0.4321], ["Ge", 0.6765, 0.6795, 0.4326], ["Si", 0.132, 0.3815, 0.3818], ["Ge", 0.372, 0.1332, 0.3846], ["Si", 0.103, 0.8559, 0.3858], ["Ge", 0.3769, 0.6176, 0.3888], ["Si", 0.6227, 0.3593, 0.3964], ["Ge", 0.9017, 0.1227, 0.3877], ["Si", 0.6165, 0.8619, 0.3901], ["Ge", 0.8609, 0.6191, 0.39], ["Si", 0.0102, 0.2499, 0.3421], ["Ge", 0.2377, 0.9943, 0.3458], ["Si", 0.9859, 0.7385, 0.3427], ["Ge", 0.2518, 0.5056, 0.3407], ["Si", 0.5065, 0.2491, 0.3447], ["Ge", 0.7485, 0.9976, 0.3474], ["Si", 0.4989, 0.7477, 0.3441], ["Ge", 0.7422, 0.4866, 0.3464], ["Si", 0.1223, 0.125, 0.3005], ["Ge", 0.3778, 0.375, 0.3005], ["Si", 0.1223, 0.625, 0.3005], ["Ge", 0.3778, 0.875, 0.3005], ["Si", 0.6223, 0.125, 0.3005], ["Ge", 0.8778, 0.375, 0.3005], ["Si", 0.6223, 0.625, 0.3005], ["Ge", 0.8778, 0.875, 0.3005], ["Si", 0.0027, 0.0, 0.2576], ["Ge", 0.2472, 0.25, 0.2576], ["Si", 0.0027, 0.5, 0.2576], ["Ge", 0.2472, 0.75, 0.2576], ["Si", 0.5027, 0.0, 0.2576], ["Ge", 0.7472, 0.25, 0.2576], ["Si", 0.5027, 0.5, 0.2576], ["Ge", 0.7472, 0.75, 0.2576], ["Si", 0.1223, 0.375, 0.2146], ["Ge", 0.3778, 0.125, 0.2146], ["Si", 0.1223, 0.875, 0.2146], ["Ge", 0.3778, 0.625, 0.2146], ["Si", 0.6223, 0.375, 0.2146], ["Ge", 0.8778, 0.125, 0.2146], ["Si", 0.6223, 0.875, 0.2146], ["Ge", 0.8778, 0.625, 0.2146], ["Si", 0.0027, 0.25, 0.1717], ["Ge", 0.2472, 0.0, 0.1717], ["Si", 0.0027, 0.75, 0.1717], ["Ge", 0.2472, 0.5, 0.1717], ["Si", 0.5027, 0.25, 0.1717], ["Ge", 0.7472, 0.0, 0.1717], ["Si", 0.5027, 0.75, 0.1717], ["Ge", 0.7472, 0.5, 0.1717], ["Si", 0.1223, 0.125, 0.1288], ["Ge", 0.3778, 0.375, 0.1288], ["Si", 0.1223, 0.625, 0.1288], ["Ge", 0.3778, 0.875, 0.1288], ["Si", 0.6223, 0.125, 0.1288], ["Ge", 0.8778, 0.375, 0.1288], ["Si", 0.6223, 0.625, 0.1288], ["Ge", 0.8778, 0.875, 0.1288], ["Si", 0.013, 0.992, 0.0869], ["Ge", 0.2391, 0.253, 0.0843], ["Si", 0.0, 0.5039, 0.0854], ["Ge", 0.2488, 0.7443, 0.0839], ["Si", 0.5023, 0.0038, 0.0859], ["Ge", 0.7468, 0.2511, 0.0856], ["Si", 0.5024, 0.5097, 0.0849], ["Ge", 0.7445, 0.7499, 0.0862], ["Si", 0.1072, 0.3796, 0.0397], ["Ge", 0.3852, 0.1375, 0.0435], ["Si", 0.118, 0.8594, 0.039], ["Ge", 0.3891, 0.6386, 0.0371], ["Si", 0.6271, 0.3878, 0.0432], ["Ge", 0.8891, 0.1219, 0.049], ["Si", 0.621, 0.8761, 0.0432], ["Ge", 0.8786, 0.6309, 0.0427], ["Si", 0.9717, 0.2514, 0.9992], ["Ge", 0.2707, 0.983, 0.0083], ["Si", 0.9699, 0.7591, 0.9934], ["Ge", 0.2732, 0.4796, 0.0026], ["Si", 0.4909, 0.2866, 0.0021], ["Ge", 0.7824, 0.9749, 0.0093], ["Si", 0.5314, 0.7622, 0.9903], ["Ge", 0.7308, 0.536, 0.9959], ["O", 0.6729, 0.7467, 0.6366], ["O", 0.3327, 0.682, 0.8322], ["O", 0.6769, 0.9592, 0.7957], ["N", 0.3982, 0.3902, 0.4598], ["Si", 0.4504, 0.908, 0.542], ["Si", 0.1933, 0.2202, 0.8547], ["Si", 0.6943, 0.3103, 0.6176], ["Si", 0.4104, 0.1358, 0.7661], ["O", 0.9884, 0.46, 0.6429], ["O", 0.2229, 0.5458, 0.9546], ["O", 0.4535, 0.0959, 0.6613], ["O", 0.7063, 0.1904, 0.7836], ["O", 0.0027, 0.2307, 0.6627], ["N", 0.2475, 0.0246, 0.9518], ["O", 0.8251, 0.3182, 0.7291], ["Si", 0.7204, 0.3894, 0.7044], ["O", 0.0851, 0.1939, 0.974], ["Si", 0.03, 0.3221, 0.8006], ["O", 0.8901, 0.9402, 0.4657], ["O", 0.4891, 0.1168, 0.8097], ["O", 0.9024, 0.8522, 0.7392], ["Si", 0.5498, 0.1786, 0.9159], ["O", 0.2942, 0.473, 0.7654], ["O", 0.6101, 0.2065, 0.5974], ["Si", 0.6217, 0.1748, 0.4852], ["O", 0.668, 0.3043, 0.6682], ["O", 0.0358, 0.0644, 0.9109], ["O", 0.5142, 0.8046, 0.7718], ["Si", 0.6089, 0.4614, 0.7903], ["N", 0.1431, 0.8646, 0.5725], ["O", 0.4858, 0.7113, 0.6909], ["O", 0.5539, 0.8391, 0.5158], ["O", 0.712, 0.724, 0.7178], ["O", 0.7502, 0.0541, 0.9636], ["Si", 0.1084, 0.1439, 0.4888], ["O", 0.3727, 0.852, 0.9022], ["O", 0.5122, 0.0192, 0.5663], ["Si", 0.9713, 0.9811, 0.73], ["Si", 0.4186, 0.7861, 0.7341], ["O", 0.5094, 0.6495, 0.8825], ["N", 0.8968, 0.6326, 0.8628], ["O", 0.246, 0.8773, 0.8047], ["N", 0.306, 0.2792, 0.8245], ["O", 0.4816, 0.0504, 0.9209], ["Si", 0.435, 0.3335, 0.8465], ["Si", 0.0312, 0.5824, 0.7744], ["Si", 0.6657, 0.7501, 0.5269], ["N", 0.9556, 0.1592, 0.4817], ["O", 0.5654, 0.8012, 0.941], ["Si", 0.182, 0.0031, 0.7934], ["N", 0.0439, 0.9875, 0.6873], ["Si", 0.4972, 0.0043, 0.6962], ["O", 0.1041, 0.5863, 0.4466], ["Si", 0.3793, 0.6347, 0.6512], ["O", 0.7677, 0.8108, 0.5597], ["O", 0.7747, 0.5366, 0.94], ["N", 0.6919, 0.2836, 0.4535], ["Si", 0.6262, 0.7744, 0.6811], ["O", 0.3669, 0.9166, 0.4384], ["O", 0.927, 0.2263, 0.7945], ["O", 0.5457, 0.3502, 0.8141], ["Si", 0.896, 0.579, 0.9172], ["Si", 0.2417, 0.7353, 0.7985], ["Si", 0.0638, 0.9883, 0.87], ["O", 0.1063, 0.5653, 0.7322], ["Si", 0.2648, 0.9141, 0.4753], ["O", 0.1393, 0.6529, 0.8864], ["N", 0.5105, 0.228, 0.5196], ["O", 0.6074, 0.6344, 0.9909], ["O", 0.6276, 0.4388, 0.741], ["N", 0.2978, 0.7056, 0.7493], ["Si", 0.5477, 0.5246, 0.5772], ["O", 0.7345, 0.0969, 0.5081], ["O", 0.0072, 0.4792, 0.9169], ["Si", 0.1069, 0.5847, 0.9294], ["Si", 0.7345, 0.1933, 0.9523], ["O", 0.6091, 0.917, 0.6845], ["O", 0.0538, 0.0731, 0.6095], ["O", 0.2163, 0.22, 0.9041], ["O", 0.7169, 0.7333, 0.8114], ["O", 0.9413, 0.9992, 0.5437], ["N", 0.0171, 0.8577, 0.8611], ["Si", 0.1484, 0.1284, 0.9357], ["O", 0.7774, 0.5032, 0.6802], ["O", 0.3422, 0.9638, 0.514], ["O", 0.4011, 0.8938, 0.9829], ["O", 0.646, 0.4374, 0.6011], ["N", 0.4715, 0.4769, 0.538], ["O", 0.7371, 0.4965, 0.8126], ["O", 0.9296, 0.6652, 0.6881], ["Si", 0.2668, 0.8405, 0.5999], ["Si", 0.9847, 0.3215, 0.6243], ["Si", 0.4175, 0.3612, 0.5137], ["O", 0.2813, 0.0722, 0.7665], ["Si", 0.2758, 0.3312, 0.775], ["O", 0.3785, 0.3666, 0.9839], ["O", 0.8871, 0.6384, 0.7697], ["O", 0.3033, 0.9569, 0.6275], ["Si", 0.254, 0.5696, 0.7302], ["O", 0.52, 0.5733, 0.8021], ["O", 0.3928, 0.4656, 0.8614], ["O", 0.3785, 0.2679, 0.7475], ["O", 0.9296, 0.4059, 0.4532], ["O", 0.5611, 0.8557, 0.8545], ["Si", 0.0651, 0.9874, 0.5702], ["N", 0.1568, 0.0735, 0.8404], ["O", 0.1782, 0.25, 0.4666], ["O", 0.8726, 0.8636, 0.9839], ["N", 0.6372, 0.6418, 0.5633], ["N", 0.53, 0.0822, 0.7385], ["Si", 0.8562, 0.7256, 0.7255], ["O", 0.2812, 0.3288, 0.5327], ["O", 0.7262, 0.7103, 0.484], ["O", 0.1037, 0.3074, 0.5923], ["N", 0.1, 0.6781, 0.8066], ["O", 0.8539, 0.6285, 0.6119], ["O", 0.0545, 0.992, 0.772], ["Si", 0.6118, 0.0827, 0.7829], ["O", 0.3894, 0.8121, 0.5728], ["Si", 0.8706, 0.0428, 0.5026], ["O", 0.2816, 0.7281, 0.6349], ["O", 0.8597, 0.0777, 0.7357], ["O", 0.314, 0.5485, 0.6854], ["O", 0.4663, 0.5706, 0.62], ["Si", 0.8312, 0.2007, 0.7585], ["O", 0.3897, 0.9102, 0.711], ["Si", 0.077, 0.1022, 0.6588], ["O", 0.1365, 0.2964, 0.767], ["O", 0.0784, 0.3069, 0.8471], ["Si", 0.4381, 0.5915, 0.8438], ["Si", 0.5053, 0.7896, 0.8952], ["Si", 0.0374, 0.7124, 0.8558], ["O", 0.2183, 0.1502, 0.6619], ["O", 0.9884, 0.4592, 0.795], ["O", 0.5552, 0.0689, 0.4585], ["Si", 0.3779, 0.9585, 0.9365], ["N", 0.9907, 0.6743, 0.9495], ["N", 0.3476, 0.1839, 0.5914], ["Si", 0.8899, 0.5609, 0.6544], ["Si", 0.6133, 0.8346, 0.8085], ["Si", 0.4956, 0.165, 0.5684], ["O", 0.4695, 0.2595, 0.8866], ["O", 0.8513, 0.2731, 0.9681], ["Si", 0.7414, 0.7054, 0.5943], ["N", 0.5854, 0.2374, 0.9639], ["O", 0.694, 0.1818, 0.9028], ["O", 0.1458, 0.133, 0.5392], ["N", 0.138, 0.0054, 0.4671], ["Si", 0.3278, 0.097, 0.6352], ["Si", 0.2193, 0.245, 0.567], ["O", 0.8422, 0.3021, 0.6085], ["O", 0.2284, 0.7734, 0.4769], ["Si", 0.8053, 0.6228, 0.8201]]}, "definitions": "The barrier for holes is the channel's valence edge less the insulator's, and that for electrons is the insulator's conduction edge less the channel's. By our own rule, the glass's valence edge passes over one filled level for every 20 anions, which in oxides usually puts it 0.2 to 0.7 eV under the highest, and with nitrogen can put it further. Its conduction edge passes over up to as many empty levels that are spread over fewer than ten atoms.", "notes_on_the_results": {"why_null": "Most of this design's stacks have no gap, so charge can cross their interfaces and pin the line-up. The mean barriers are left null, as are those of each stack with no gap."}, "run_times": ["r²SCAN and HSE06 on the channel's crystal in our DFT code (8 atoms): 40 s on 16 vCPUs (AMD EPYC).", "melt, quench and vibrations of the glass with PET-MAD, 6 runs (121 atoms): 1,526 to 1,768 s each on 4 vCPUs (Intel Xeon).", "r²SCAN relaxation of the glass in our DFT code, 6 runs (121 atoms): 119 to 493 s each on 16 vCPUs (AMD EPYC, Intel Xeon).", "levels of the glass in our DFT code, once with HSE06 and twice with dielectric-dependent PBE0, 6 runs (121 atoms): 172 to 542 s each on 16 vCPUs (AMD EPYC, Intel Xeon).", "melt and quench of the insulator on the channel with PET-MAD, 10 runs (241 atoms): 733 to 1,378 s each on 16 vCPUs (AMD EPYC, Intel Xeon).", "r²SCAN relaxation of the stack in our DFT code, 10 runs (241 atoms): 123 to 526 s each on 16 vCPUs (AMD EPYC, Intel Xeon)."]}